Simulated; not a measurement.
{"formula": "Ca3BiBr3", "space_group": "Pm-3m", "property": "refractive index and optical absorption", "method": {"name": "r²SCAN with spin–orbit coupling, by independent particles, with the shift that would give HSE06's gap without the coupling, and without excitons, local fields or phonons", "program": "dft", "known_error": "In our tests it missed 15 measured gaps of compounds of Tl, Pb or Bi by 0.4 eV on average, mostly too low, and eight refractive indices were 4% too high."}, "notes": ["Each transition is smeared by 0.1 eV, which limits how well an onset is placed.", "The remaining notes are on the crystal's structure and ground state.", "Without spin–orbit coupling, the gap in r²SCAN+rVV10 of a compound of Pb, Bi or Po can be far wider than the real one, as it is in PbTe and Bi₂Te₃.", "With spin–orbit coupling a gap in r²SCAN+rVV10 is usually too narrow, so it needn't be nearer the real one than the gap without."], "caution": "Some of these results are doubtful; see the notes after them.", "values": {"refractive_index_at_long_wavelengths": 2.2, "electronic_permittivity": 4.85, "refractive_index_at_589_nm": 2.53, "abbe_number": null, "onset_of_direct_absorption_at_1_per_μm_eV": 1.92, "onset_above_band_gap_eV": 0.01, "onset_of_direct_absorption_at_10_per_μm_eV": 2.61, "direct_absorption_at_589_nm_per_μm": 3.9, "efficiency_of_an_ideal_solar_cell_0.5_μm_thick_by_direct_absorption_percent": 23.9}, "structure": {"cell": {"a": 6.11}, "sites": [["Ca", "3c", 0, 0.5, 0.5], ["Bi", "1b", 0.5, 0.5, 0.5], ["Br", "3d", 0.5, 0, 0]], "relaxed_in": "r²SCAN+rVV10", "starting_structure": "a calculated one, made by putting other elements into a structure from the Materials Project or the Crystallography Open Database and relaxing it with the learned potential PET-OMat"}, "ground_state": {"method": "r²SCAN+rVV10", "program": "dft", "energy_above_hull_meV_per_atom": 19, "magnetic_order": "none"}, "notes_on_the_results": {"notes": ["Every transition is moved up by 0.47 eV, which without the coupling would make the least direct gap 2.40 eV, as in HSE06. The coupling narrows r²SCAN's least direct gap by 0.49 eV, to 1.43 eV, which the shift makes 1.91 eV. It narrows r²SCAN's band gap by 0.49 eV, and the same change turns the 2.40 eV in HSE06 into 1.91 eV.", "Up to 9 eV, the mean ε₂, smoothed by 0.1 eV, has peaks of 3.9 at 4.9 eV, 4.7 at 5.7 eV, 5.3 at 7.0 eV and 5.3 at 8.4 eV.", "Light of 589 nm lies above the direct gap, so the index there is the real part of a complex one, which we haven't tested and which can change fast with the wavelength. The index rises by 0.0482 from 656 to 486 nm, for an Abbe number of 31.8, which doesn't count, since the crystal absorbs at or near those wavelengths.", "Sunlight (AM1.5G) offers 16.8 mA/cm² above the band gap of 1.91 eV, of which a film 500 nm thick on a mirror, with no reflection at its front, absorbs 16.1. With only the radiative loss of a perfect absorber with that gap, a film's efficiency would be 23.9%.", "Without the coupling, by the same functional and shift, absorption would reach 1 per μm at 2.40 eV, which is at its band gap of 2.40 eV; the index at 589 nm would be 2.41; a film's efficiency would be 14.3%."]}, "run_times": {"this_property": ["r²SCAN single point, 2 runs (7 atoms): 6 s (54 k-points) and 8 s (256 k-points) on 4 vCPUs (Intel Xeon).", "r²SCAN single point with band energies, 2 runs (7 atoms, 54 k-points): 5 s (bands at 2 k-points) and 7 s (bands at 19 k-points) on 4 vCPUs (Intel Xeon).", "HSE06 single point with band energies (7 atoms, 54 k-points, bands at 1 k-point): 21 s on 16 vCPUs (Intel Xeon).", "r²SCAN+SOC single point with band energies (7 atoms, 54 k-points, with a search for the band edges over many further k-points): 6 s on 16 vCPUs (Intel Xeon).", "r²SCAN+SOC single point with independent-particle optics (7 atoms, 5×5×5 k-mesh, 30×30×30 k-mesh for the optics, 176 bands): 8.2 min on 16 vCPUs (Intel Xeon).", "r²SCAN single point with independent-particle optics (7 atoms, 5×5×5 k-mesh, 30×30×30 k-mesh for the optics, 88 bands): 60 s on 16 vCPUs (Intel Xeon).", "r²SCAN single point with independent-particle optics (7 atoms, 5×5×5 k-mesh, 88 bands, k·p interpolation between the k-points): 21 s on 4 vCPUs (Intel Xeon).", "Together these used 2.6 vCPU-hours."]}}